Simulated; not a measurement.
{"formula": "ZrMn2Ga4", "space_group": "I4/mmm", "property": "relaxed structure and formation energy", "method": {"name": "r²SCAN", "program": "dft", "known_error": "On magnetic metals in our tests, it missed measured formation enthalpies by 0.08 eV per atom and volumes by 2% on average. Its competing phases and elements may have used any of our builds. Put on one zero, their energies agreed within 0.13 meV per atom in nine of ten, but about one magnetic run in fifty ended in another state."}, "notes": ["A learned potential took the relaxation's first steps, and DFT finished it. No distortion of lower symmetry was looked for, except any that an order of spins or orbitals brings, so the crystal may be unstable against one.", "The hull is built from a list of measured and predicted phases of these elements, in the same method. Most of those were relaxed by a learned potential and then loosely by DFT, which in a few left the potential's cell as it was.", "In our tests the cohesive energies of 22 transition metals missed by 0.4 eV per atom on average, and a compound carries its elements' errors in proportion.", "The states at the Fermi level are averaged over about 0.1 eV.", "The formation energy is relative to ω-Zr (lower in r²SCAN than its usual form), antiferromagnetic δ-Mn (lower in r²SCAN than its usual form) and α-Ga.", "Our list of phases has no other structure of this formula, so none was compared.", "r²SCAN can give a metal moments that are too large, or that the real one lacks, and can choose the wrong order."], "caution": "Some of these results are doubtful; see the notes after them.", "values": {"formation_energy_eV_per_atom": -0.355, "energy_above_hull_meV_per_atom": 55, "cohesive_energy_eV_per_atom": 3.71, "band_gap_eV": 0.0, "states_at_fermi_level_per_eV_per_atom": 0.39, "unenhanced_sommerfeld_coefficient_mJ_per_K2_per_mol_of_atoms": 0.91, "density_g_per_cm3": 7.34, "volume_Å3_per_atom": 15.52, "magnetic_order": "antiferromagnetic", "kind_of_order_is_decided_in_this_method": true, "net_moment_μB_per_formula_unit": 0.0, "dimensions_of_bonding": 3, "is_polar": false, "nearest_neighbours_Å": {"Ga–Ga": 2.52, "Mn–Mn": 2.6, "Zr–Ga": 2.78}, "neighbours": {"Zr": "12 Ga (4 at 2.78 and 8 at 3.16 Å)", "Mn": "2 Mn at 2.60 Å and 8 Ga at 2.68 Å", "Ga": "4 Ga (2 at 2.52 and 2 at 2.79 Å), 4 Mn at 2.68 Å and 3 Zr (1 at 2.78 and 2 at 3.16 Å)"}, "shortest_distances_of_other_pairs_Å": {"Zr–Mn": 3.48}, "lowest_mixture_of_other_formulas": [{"formula": "MnGa", "space_group": "P4/mmm", "share_of_atoms": 0.571, "formation_energy_eV_per_atom": -0.236, "structure_is_from": "the Materials Project"}, {"formula": "ZrGa2", "space_group": "Imma", "share_of_atoms": 0.429, "formation_energy_eV_per_atom": -0.642, "structure_is_from": "our own calculations"}], "energy_above_that_mixture_meV_per_atom": 55}, "structure": {"cell": {"a": 6.458, "c": 5.209}, "sites": [["Zr", "2a", 0, 0, 0], ["Mn", "4d", 0, 0.5, 0.25], ["Ga", "8h", 0.3045, 0.3045, 0]], "relaxed_in": "r²SCAN", "before_relaxation": {"source": "a guess, made by putting other elements into another crystal's structure, and relaxing or resizing it with learned potentials", "space_group": "I4/mmm", "cell": {"a": 6.465, "c": 5.219}, "sites": [["Zr", "2a", 0, 0, 0], ["Mn", "4d", 0, 0.5, 0.25], ["Ga", "8h", 0.3033, 0.3033, 0]]}}, "notes_on_the_results": {"notes": ["The ZrGa₂ in the mixture lies 26 meV per atom below a measured form, which is in space group Cmmm (COD 1522709).", "The relaxed crystal is itself among the listed phases, one built by analogy with a form of ZrV₂Ga₄.", "In its magnetic order, a distortion strains the crystal by up to 0.5%, which is averaged out in the structure that is given."]}, "run_times": {"relaxation_and_ground_state": ["The learned potential PET-OMat, first guess at the structure, which DFT may not use (7 atoms): 8 s on 4 vCPUs (AMD EPYC).", "r²SCAN single point, 12 runs (spin-polarised): from 5 s (7 atoms, 96 k-points) to 51 s (14 atoms, 160 k-points, light settings) on 4 vCPUs, summing to 3.2 min.", "r²SCAN single point, 8 runs (spin-polarised): from 5 s (14 atoms, 180 k-points, light settings) to 53 s (28 atoms, 80 k-points, light settings) on 16 vCPUs, summing to 3.4 min.", "r²SCAN relaxation, 5 runs (spin-polarised): from 13 s (7 atoms, 768 k-points, 4 steps) to 46 s (14 atoms, 500 k-points, 4 steps) on 16 vCPUs (Intel Xeon), summing to 2.2 min.", "r²SCAN single point with band energies (14 atoms, 500 k-points, bands at 208 k-points, spin-polarised): 72 s on 16 vCPUs (Intel Xeon).", "Together these used 2.0 vCPU-hours."]}}